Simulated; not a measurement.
{"formula": "LiGdPtSn", "space_group": "F-43m", "property": "Bader charges", "method": {"name": "r²SCAN, with Bader's analysis of the density", "program": "our DFT code", "known_error": "In our tests on over 100 crystals, our DFT code's and VASP's mean charges of an element differed by 0.01 e in the median, and by about 0.3 e at most, in perchlorates, where our DFT code's match a calculation with all the electrons."}, "notes": ["A Bader charge is not an oxidation state: in a salt it's usually smaller, and in an alloy it also counts how the atoms share the space.", "Our own script averages the atoms' charges, and gives any maximum of the density on a bond between two like atoms of a non-metal or metalloid to those atoms.", "The values leave out spin–orbit coupling.", "The remaining notes are on the crystal's structure and ground state.", "In an intermetallic compound, boride, carbide or silicide of a transition metal, the gap in r²SCAN can be too wide as well as too narrow.", "r²SCAN can choose the wrong magnetic order, or give one to a crystal that really has none."], "structure": {"cell": {"a": 6.743}, "sites": [["Li", "4a", 0, 0, 0], ["Gd", "4c", 0.25, 0.25, 0.25], ["Pt", "4b", 0.5, 0.5, 0.5], ["Sn", "4d", 0.75, 0.75, 0.75]], "relaxed_in": "r²SCAN", "starting_structure": "a calculated one from the Open Quantum Materials Database"}, "values": {"mean_charges_e": {"Li": 0.85, "Gd": 1.44, "Pt": -1.83, "Sn": -0.46}, "mean_basin_volumes_Å3": {"Li": 3.6, "Gd": 17.8, "Pt": 28.3, "Sn": 26.9}}, "ground_state": {"method": "r²SCAN", "program": "our DFT code", "energy_above_hull_meV_per_atom": 0, "magnetic_order": "antiferromagnetic"}, "run_times": {"this_property": ["Our DFT code, r²SCAN single point with Bader charges (8 atoms, 256 k-points, spin-polarised): 59 s on 4 vCPUs (Intel Xeon)."]}}